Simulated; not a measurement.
{"formula": "Ba2Ga2Ge2As", "space_group": "C2/m", "property": "plasma frequency and Fermi velocity", "method": {"name": "r²SCAN", "program": "The DFT code and BoltzTraP2 26.3.1", "known_error": "In our tests on 28 metals, its plasma frequencies missed the measured ones by 13% in the median and were mostly too high, most of all in the magnets Fe and FeSn, at 1.7 and 2.6 times the measured."}, "notes": ["BoltzTraP2 interpolated the bands from 852 irreducible k-points. The sums over the Fermi surface are at 300 K, without spin–orbit coupling. The plasma frequency is Drude's, unscreened. All electrons are taken to have one mean free path λ, which isn't calculated. Correlations that make electrons heavier are left out."], "structure": {"cell": {"a": 10.551, "b": 4.717, "c": 9.331, "beta": 125.01}, "sites": [["Ba", "4i", 0.4353, 0, 0.1988], ["Ga", "4i", 0.2198, 0, 0.3482], ["Ge", "4i", 0.1408, 0, 0.5615], ["As", "2a", 0, 0, 0]], "relaxed_in": "r²SCAN", "starting_structure": "a calculated one from the Alexandria database"}, "values": {"plasma_frequency_eV": 3.23, "rms_fermi_velocity_1e5_m_per_s": 5.64, "resistivity_times_mean_free_path_1e-16_ohm_m2": 28.5, "lowest_plasma_frequency_eV": 2.49, "highest_plasma_frequency_eV": 3.7, "resistivity_times_mean_free_path_along_best_axis_1e-16_ohm_m2": 22.2, "resistivity_times_mean_free_path_along_worst_axis_1e-16_ohm_m2": 41.5}, "ground_state": {"method": "r²SCAN", "program": "dft", "energy_above_hull_meV_per_atom": 109, "magnetic_order": "none"}, "notes_on_the_results": {"notes": ["The plasma frequency is 3.70 eV along b, 3.39 at 5° from the normal to the ab plane and 2.49 at 5° from a, with a root mean square of 3.23. On their own k-mesh, these sums have 0.34 states per eV and atom at the Fermi level.", "The resistivity times λ is 22.2 × 10⁻¹⁶ Ω m² along b, 27.8 at 16° from the normal to the ab plane and 41.5 at 16° from a, with a harmonic mean of 28.5."]}, "run_times": {"this_property": ["r²SCAN single point with band energies, 5 runs (7 atoms, 240 k-points): from 9 s (bands at 113 k-points) to 23 s (bands at 320 k-points) on 16 vCPUs, summing to 69 s.", "BoltzTraP2, band interpolation and Boltzmann transport, 3 runs (7 atoms, 4 bands): from 3 s (113 irreducible k-points) to 5 s (852 irreducible k-points) on 4 vCPUs (AMD EPYC), summing to 11 s.", "Together these used 19 vCPU-minutes."]}}